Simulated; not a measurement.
{"formula": "LaIrZn11", "space_group": "C2/m", "property": "plasma frequency and Fermi velocity", "method": {"name": "r²SCAN", "program": "The DFT code and BoltzTraP2 26.3.1", "known_error": "In our tests on 28 metals, its plasma frequencies missed the measured ones by 13% in the median and were mostly too high, most of all in the magnets Fe and FeSn, at 1.7 and 2.6 times the measured."}, "notes": ["BoltzTraP2 interpolated the bands from 2215 irreducible k-points. The sums over the Fermi surface are at 300 K, without spin–orbit coupling. The plasma frequency is Drude's, unscreened. All electrons are taken to have one mean free path λ, which isn't calculated. Correlations that make electrons heavier are left out."], "structure": {"cell": {"a": 5.073, "b": 12.752, "c": 6.811, "beta": 111.5}, "sites": [["La", "2a", 0, 0, 0], ["Ir", "2c", 0, 0, 0.5], ["Zn", "2d", 0, 0.5, 0.5], ["Zn", "4e", 0.25, 0.25, 0], ["Zn", "8j", 0.1154, 0.3854, 0.2269], ["Zn", "8j", 0.1597, 0.1765, 0.3591]], "relaxed_in": "r²SCAN", "starting_structure": "a calculated one from the Alexandria database"}, "values": {"plasma_frequency_eV": 4.06, "rms_fermi_velocity_1e5_m_per_s": 5.84, "resistivity_times_mean_free_path_1e-16_ohm_m2": 18.8, "lowest_plasma_frequency_eV": 3.22, "highest_plasma_frequency_eV": 4.58, "resistivity_times_mean_free_path_along_best_axis_1e-16_ohm_m2": 15.8, "resistivity_times_mean_free_path_along_worst_axis_1e-16_ohm_m2": 26.1}, "ground_state": {"method": "r²SCAN", "program": "dft", "energy_above_hull_meV_per_atom": 32, "magnetic_order": "none"}, "notes_on_the_results": {"notes": ["The plasma frequency is 4.58 eV at 11° from a, 4.26 at 11° from the normal to the ab plane and 3.22 along b, with a root mean square of 4.06. On their own k-mesh, these sums have 0.29 states per eV and atom at the Fermi level.", "The resistivity times λ is 15.8 × 10⁻¹⁶ Ω m² at 7° from the normal to the bc plane, 17.3 at 7° from c and 26.1 along b, with a harmonic mean of 18.8."]}, "run_times": {"this_property": ["r²SCAN single point with band energies, 8 runs (13 atoms, 240 k-points): from 16 s (bands at 125 k-points) to 45 s (bands at 1,108 k-points) on 16 vCPUs, summing to 3.5 min.", "BoltzTraP2, band interpolation and Boltzmann transport, 4 runs (13 atoms, 6 bands): from 4 s (125 irreducible k-points) to 31 s (2,215 irreducible k-points) on 4 vCPUs (AMD EPYC), summing to 48 s.", "Together these used 59 vCPU-minutes."]}}